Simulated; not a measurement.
{"material": "amorphous Ba₀.₆Sc₀.₄O₁.₂ on GaN", "family": "amorphous insulators on GaN and silicon carbide", "design": {"channel": "GaN", "host": "Ba", "guest": "Sc", "share": 0.4, "nitrogen": 0}, "what": "one periodic stack of amorphous Ba₀.₆Sc₀.₄O₁.₂ and GaN(0001), with two interfaces", "formula": "Ba27Ga120Sc18H18N120O63", "method": "Quenched from the melt with the learned potential PET-MAD, and partly relaxed in r²SCAN with the channel's inner planes held. The barriers use this stack's line-up, HSE06 edges for the channel, and dielectric-dependent PBE0 edges for the vibrating glass. The channel is two mirrored halves, whose backs are capped with hydrogen and face each other across a gap.", "check_against_measurements": {"summary": "Barriers for holes were compared with 18 photoemission values from three groups, mostly of simple oxides on GaN. A change of insulator within one group's values was 0.63 eV off, against 1.03 eV for predicting no change, but among the metal oxides alone it was hardly better than predicting no change. Barriers for electrons failed the same check (1.6 eV off, no better than no change), and oxynitrides, the interface's own dipole and the other properties are unchecked.", "properties": {"barrier for holes": {"bar": "missed, with an error in a change of 0.63 eV, where 0.5 was allowed and predicting no change gives 1.03", "least_change_taken_as_resolved": "0.65 eV"}}, "failed": {"barrier for electrons": "an error in a change of 1.63 eV, against a bar of 0.50 and 1.60 for predicting no change"}}, "known_limit": "Against 12 measured cases on GaN and SiC, ten of this method's conduction edges were within about 0.8 eV, as often high as low. MgO's was about 3 eV too low, and that of an oxide of Al and Ti 1.5 eV too high. So a change in the barrier for electrons between insulators was no better than predicting none.", "caveats": ["By our own rule, a cell is partly crystallised if its cations' strongest Bragg peak is over half a perfect crystal's. Glassy ones have 0.15 to 0.4 of it, and some lie between.", "The hybrid's gaps of these glasses can miss those of real films by about 2 eV either way. Silica's is 9.9 eV against a measured 8.9 (Afanas'ev and Stesmans, 2000), and MgO's barriers on GaN are 2.3 eV for holes and 0.1 for electrons, against a measured 1.2 and 2.8 (Supardan and colleagues, 2019)."], "quench_ps": 13.8, "partly_crystallised": false, "strongest_bragg_peak_of_the_cations": 0.241, "barriers_ev": {"electrons": 1.54, "holes": 0.08}, "r2scan_gap_at_one_k_point_ev": 1.559, "largest_force_left_ev_angstrom": 0.134, "structure_from_learned_potential": {"lattice_angstrom": [[9.567, 5.524, 0.0], [-9.567, 5.524, 0.0], [0.0, 0.0, 52.269]], "sites_fractional": [["Ga", 0.0045, 0.5111, 0.5405], ["Ga", 0.1683, 0.8415, 0.5394], ["Ga", 0.9849, 0.9878, 0.5393], ["Ga", 0.1638, 0.332, 0.5398], ["Ga", 0.3313, 0.665, 0.5363], ["Ga", 0.3399, 0.1747, 0.5381], ["Ga", 0.5006, 0.5001, 0.5376], ["Ga", 0.6657, 0.8369, 0.5271], ["Ga", 0.4965, 0.0002, 0.5361], ["Ga", 0.666, 0.3357, 0.5387], ["Ga", 0.8345, 0.6679, 0.5286], ["Ga", 0.8272, 0.1685, 0.5389], ["N", 0.1681, 0.6738, 0.5254], ["N", 0.3326, 0.0046, 0.5247], ["N", 0.1589, 0.1605, 0.5273], ["N", 0.3317, 0.4959, 0.5249], ["N", 0.497, 0.8333, 0.5232], ["N", 0.5054, 0.3399, 0.524], ["N", 0.666, 0.6683, 0.5236], ["N", 0.8323, 0.0058, 0.5239], ["N", 0.6643, 0.1695, 0.5247], ["N", 0.8336, 0.4999, 0.5249], ["N", 0.0005, 0.8348, 0.5238], ["N", 0.9979, 0.3371, 0.5271], ["Ga", 0.1658, 0.6676, 0.488], ["Ga", 0.3327, 0.0008, 0.4876], ["Ga", 0.1664, 0.1666, 0.4888], ["Ga", 0.3323, 0.4984, 0.4876], ["Ga", 0.4963, 0.8333, 0.4857], ["Ga", 0.5007, 0.3334, 0.4873], ["Ga", 0.6645, 0.664, 0.4851], ["Ga", 0.8373, 0.0047, 0.4863], ["Ga", 0.6667, 0.1672, 0.4876], ["Ga", 0.8335, 0.4964, 0.4868], ["Ga", 0.0035, 0.8366, 0.4864], ["Ga", 0.0005, 0.3344, 0.4887], ["N", 0.0, 0.5, 0.4749], ["N", 0.1667, 0.8333, 0.4749], ["N", 0.0, 0.0, 0.4749], ["N", 0.1667, 0.3333, 0.4749], ["N", 0.3333, 0.6667, 0.4749], ["N", 0.3333, 0.1667, 0.4749], ["N", 0.5, 0.5, 0.4749], ["N", 0.6667, 0.8333, 0.4749], ["N", 0.5, 0.0, 0.4749], ["N", 0.6667, 0.3333, 0.4749], ["N", 0.8333, 0.6667, 0.4749], ["N", 0.8333, 0.1667, 0.4749], ["Ga", 0.0, 0.5, 0.4374], ["Ga", 0.1667, 0.8333, 0.4374], ["Ga", 0.0, 0.0, 0.4374], ["Ga", 0.1667, 0.3333, 0.4374], ["Ga", 0.3333, 0.6667, 0.4374], ["Ga", 0.3333, 0.1667, 0.4374], ["Ga", 0.5, 0.5, 0.4374], ["Ga", 0.6667, 0.8333, 0.4374], ["Ga", 0.5, 0.0, 0.4374], ["Ga", 0.6667, 0.3333, 0.4374], ["Ga", 0.8333, 0.6667, 0.4374], ["Ga", 0.8333, 0.1667, 0.4374], ["N", 0.1667, 0.6667, 0.4252], ["N", 0.3333, 1.0, 0.4252], ["N", 0.1667, 0.1667, 0.4252], ["N", 0.3333, 0.5, 0.4252], ["N", 0.5, 0.8333, 0.4252], ["N", 0.5, 0.3333, 0.4252], ["N", 0.6667, 0.6667, 0.4252], ["N", 0.8333, 1.0, 0.4252], ["N", 0.6667, 0.1667, 0.4252], ["N", 0.8333, 0.5, 0.4252], ["N", 0.0, 0.8333, 0.4252], ["N", 1.0, 0.3333, 0.4252], ["Ga", 0.1667, 0.6667, 0.3877], ["Ga", 0.3333, 1.0, 0.3877], ["Ga", 0.1667, 0.1667, 0.3877], ["Ga", 0.3333, 0.5, 0.3877], ["Ga", 0.5, 0.8333, 0.3877], ["Ga", 0.5, 0.3333, 0.3877], ["Ga", 0.6667, 0.6667, 0.3877], ["Ga", 0.8333, 1.0, 0.3877], ["Ga", 0.6667, 0.1667, 0.3877], ["Ga", 0.8333, 0.5, 0.3877], ["Ga", 0.0, 0.8333, 0.3877], ["Ga", 1.0, 0.3333, 0.3877], ["N", 0.0, 0.5, 0.3755], ["N", 0.1667, 0.8333, 0.3755], ["N", 0.0, 0.0, 0.3755], ["N", 0.1667, 0.3333, 0.3755], ["N", 0.3333, 0.6667, 0.3755], ["N", 0.3333, 0.1667, 0.3755], ["N", 0.5, 0.5, 0.3755], ["N", 0.6667, 0.8333, 0.3755], ["N", 0.5, 0.0, 0.3755], ["N", 0.6667, 0.3333, 0.3755], ["N", 0.8333, 0.6667, 0.3755], ["N", 0.8333, 0.1667, 0.3755], ["Ga", 0.0, 0.5, 0.338], ["Ga", 0.1667, 0.8333, 0.338], ["Ga", 0.0, 0.0, 0.338], ["Ga", 0.1667, 0.3333, 0.338], ["Ga", 0.3333, 0.6667, 0.338], ["Ga", 0.3333, 0.1667, 0.338], ["Ga", 0.5, 0.5, 0.338], ["Ga", 0.6667, 0.8333, 0.338], ["Ga", 0.5, 0.0, 0.338], ["Ga", 0.6667, 0.3333, 0.338], ["Ga", 0.8333, 0.6667, 0.338], ["Ga", 0.8333, 0.1667, 0.338], ["N", 0.1667, 0.6667, 0.3258], ["N", 0.3333, 1.0, 0.3258], ["N", 0.1667, 0.1667, 0.3258], ["N", 0.3333, 0.5, 0.3258], ["N", 0.5, 0.8333, 0.3258], ["N", 0.5, 0.3333, 0.3258], ["N", 0.6667, 0.6667, 0.3258], ["N", 0.8333, 1.0, 0.3258], ["N", 0.6667, 0.1667, 0.3258], ["N", 0.8333, 0.5, 0.3258], ["N", 0.0, 0.8333, 0.3258], ["N", 1.0, 0.3333, 0.3258], ["H", 0.3333, 1.0, 0.3063], ["H", 0.1667, 0.1667, 0.3063], ["H", 0.3333, 0.5, 0.3063], ["H", 0.5, 0.8333, 0.3063], ["H", 0.6667, 0.6667, 0.3063], ["H", 0.6667, 0.1667, 0.3063], ["H", 0.8333, 0.5, 0.3063], ["H", 0.0, 0.8333, 0.3063], ["H", 1.0, 0.3333, 0.3063], ["Ga", 0.0016, 0.499, 0.0001], ["Ga", 0.1633, 0.8302, 0.9992], ["Ga", 0.0053, 0.0039, 0.9963], ["Ga", 0.1765, 0.3362, 0.0002], ["Ga", 0.3357, 0.669, 0.0062], ["Ga", 0.3511, 0.16, 0.0021], ["Ga", 0.5029, 0.4934, 0.9977], ["Ga", 0.6662, 0.8326, 0.9961], ["Ga", 0.4931, 0.0143, 0.0003], ["Ga", 0.6683, 0.3344, 0.0075], ["Ga", 0.8366, 0.6738, 0.999], ["Ga", 0.8361, 0.1649, 0.0002], ["N", 0.1657, 0.6635, 0.0129], ["N", 0.3235, 0.9874, 0.0152], ["N", 0.18, 0.1688, 0.0107], ["N", 0.3427, 0.5045, 0.0123], ["N", 0.5016, 0.8434, 0.0099], ["N", 0.5026, 0.3333, 0.0145], ["N", 0.6647, 0.6655, 0.0108], ["N", 0.8338, 0.9972, 0.0109], ["N", 0.6696, 0.1667, 0.013], ["N", 0.8364, 0.5033, 0.0122], ["N", 0.0014, 0.8377, 0.0118], ["N", 0.0045, 0.3329, 0.0121], ["Ga", 0.1655, 0.6671, 0.0504], ["Ga", 0.3315, 0.9979, 0.0512], ["Ga", 0.1673, 0.1655, 0.0488], ["Ga", 0.3346, 0.4988, 0.0502], ["Ga", 0.503, 0.8366, 0.0494], ["Ga", 0.4984, 0.3337, 0.0513], ["Ga", 0.6664, 0.6667, 0.0485], ["Ga", 0.834, 0.9987, 0.0485], ["Ga", 0.6675, 0.165, 0.0508], ["Ga", 0.8357, 0.503, 0.0504], ["Ga", 0.0006, 0.8352, 0.049], ["Ga", 0.0006, 0.3331, 0.0495], ["N", 0.0, 0.5, 0.0619], ["N", 0.1667, 0.8333, 0.0619], ["N", 0.0, 0.0, 0.0619], ["N", 0.1667, 0.3333, 0.0619], ["N", 0.3333, 0.6667, 0.0619], ["N", 0.3333, 0.1667, 0.0619], ["N", 0.5, 0.5, 0.0619], ["N", 0.6667, 0.8333, 0.0619], ["N", 0.5, 0.0, 0.0619], ["N", 0.6667, 0.3333, 0.0619], ["N", 0.8333, 0.6667, 0.0619], ["N", 0.8333, 0.1667, 0.0619], ["Ga", 0.0, 0.5, 0.0994], ["Ga", 0.1667, 0.8333, 0.0994], ["Ga", 0.0, 0.0, 0.0994], ["Ga", 0.1667, 0.3333, 0.0994], ["Ga", 0.3333, 0.6667, 0.0994], ["Ga", 0.3333, 0.1667, 0.0994], ["Ga", 0.5, 0.5, 0.0994], ["Ga", 0.6667, 0.8333, 0.0994], ["Ga", 0.5, 0.0, 0.0994], ["Ga", 0.6667, 0.3333, 0.0994], ["Ga", 0.8333, 0.6667, 0.0994], ["Ga", 0.8333, 0.1667, 0.0994], ["N", 0.1667, 0.6667, 0.1116], ["N", 0.3333, 1.0, 0.1116], ["N", 0.1667, 0.1667, 0.1116], ["N", 0.3333, 0.5, 0.1116], ["N", 0.5, 0.8333, 0.1116], ["N", 0.5, 0.3333, 0.1116], ["N", 0.6667, 0.6667, 0.1116], ["N", 0.8333, 1.0, 0.1116], ["N", 0.6667, 0.1667, 0.1116], ["N", 0.8333, 0.5, 0.1116], ["N", 0.0, 0.8333, 0.1116], ["N", 1.0, 0.3333, 0.1116], ["Ga", 0.1667, 0.6667, 0.1491], ["Ga", 0.3333, 1.0, 0.1491], ["Ga", 0.1667, 0.1667, 0.1491], ["Ga", 0.3333, 0.5, 0.1491], ["Ga", 0.5, 0.8333, 0.1491], ["Ga", 0.5, 0.3333, 0.1491], ["Ga", 0.6667, 0.6667, 0.1491], ["Ga", 0.8333, 1.0, 0.1491], ["Ga", 0.6667, 0.1667, 0.1491], ["Ga", 0.8333, 0.5, 0.1491], ["Ga", 0.0, 0.8333, 0.1491], ["Ga", 1.0, 0.3333, 0.1491], ["N", 0.0, 0.5, 0.1613], ["N", 0.1667, 0.8333, 0.1613], ["N", 0.0, 0.0, 0.1613], ["N", 0.1667, 0.3333, 0.1613], ["N", 0.3333, 0.6667, 0.1613], ["N", 0.3333, 0.1667, 0.1613], ["N", 0.5, 0.5, 0.1613], ["N", 0.6667, 0.8333, 0.1613], ["N", 0.5, 0.0, 0.1613], ["N", 0.6667, 0.3333, 0.1613], ["N", 0.8333, 0.6667, 0.1613], ["N", 0.8333, 0.1667, 0.1613], ["Ga", 0.0, 0.5, 0.1988], ["Ga", 0.1667, 0.8333, 0.1988], ["Ga", 0.0, 0.0, 0.1988], ["Ga", 0.1667, 0.3333, 0.1988], ["Ga", 0.3333, 0.6667, 0.1988], ["Ga", 0.3333, 0.1667, 0.1988], ["Ga", 0.5, 0.5, 0.1988], ["Ga", 0.6667, 0.8333, 0.1988], ["Ga", 0.5, 0.0, 0.1988], ["Ga", 0.6667, 0.3333, 0.1988], ["Ga", 0.8333, 0.6667, 0.1988], ["Ga", 0.8333, 0.1667, 0.1988], ["N", 0.1667, 0.6667, 0.211], ["N", 0.3333, 1.0, 0.211], ["N", 0.1667, 0.1667, 0.211], ["N", 0.3333, 0.5, 0.211], ["N", 0.5, 0.8333, 0.211], ["N", 0.5, 0.3333, 0.211], ["N", 0.6667, 0.6667, 0.211], ["N", 0.8333, 1.0, 0.211], ["N", 0.6667, 0.1667, 0.211], ["N", 0.8333, 0.5, 0.211], ["N", 0.0, 0.8333, 0.211], ["N", 1.0, 0.3333, 0.211], ["H", 0.3333, 1.0, 0.2305], ["H", 0.1667, 0.1667, 0.2305], ["H", 0.3333, 0.5, 0.2305], ["H", 0.5, 0.8333, 0.2305], ["H", 0.6667, 0.6667, 0.2305], ["H", 0.6667, 0.1667, 0.2305], ["H", 0.8333, 0.5, 0.2305], ["H", 0.0, 0.8333, 0.2305], ["H", 1.0, 0.3333, 0.2305], ["O", 0.3822, 0.202, 0.7361], ["Sc", 0.4988, 0.1186, 0.8141], ["Ba", 0.3068, 0.807, 0.6012], ["O", 0.826, 0.5145, 0.921], ["Sc", 0.1953, 0.8917, 0.6615], ["O", 0.6227, 0.3898, 0.7039], ["Sc", 0.8488, 0.7697, 0.8337], ["O", 0.495, 0.9805, 0.5708], ["O", 0.6307, 0.0437, 0.6223], ["O", 0.5538, 0.4687, 0.7709], ["O", 0.1454, 0.2092, 0.7652], ["Ba", 0.6259, 0.9032, 0.6702], ["O", 0.5655, 0.0777, 0.7771], ["O", 0.6437, 0.0842, 0.9081], ["Ba", 0.054, 0.7296, 0.7843], ["Sc", 0.345, 0.2872, 0.7704], ["O", 0.006, 0.5449, 0.5745], ["Sc", 0.5404, 0.4634, 0.8096], ["Sc", 0.0213, 0.3424, 0.9513], ["Ba", 0.9219, 0.6908, 0.5984], ["Sc", 0.8317, 0.4374, 0.8257], ["O", 0.8858, 0.6808, 0.7459], ["Ba", 0.4717, 0.4957, 0.7124], ["O", 0.6564, 0.6607, 0.8194], ["O", 0.3768, 0.2222, 0.5716], ["O", 0.6773, 0.5169, 0.6234], ["Ba", 0.1583, 0.0876, 0.5944], ["O", 0.3663, 0.1227, 0.6711], ["O", 0.0928, 0.7132, 0.6398], ["Ba", 0.6835, 0.2696, 0.9397], ["O", 0.4836, 0.6117, 0.6711], ["Ba", 0.9405, 0.2735, 0.6929], ["Ba", 0.7225, 0.7491, 0.7689], ["Ba", 0.9706, 0.267, 0.781], ["O", 0.2122, 0.3309, 0.7008], ["O", 0.8559, 0.6824, 0.9646], ["Ba", 0.1141, 0.0929, 0.7206], ["O", 0.2545, 0.8492, 0.7553], ["Sc", 0.9655, 0.6973, 0.7102], ["O", 0.0881, 0.9754, 0.6435], ["Ba", 0.5259, 0.1894, 0.8739], ["O", 0.9921, 0.2954, 0.9162], ["Ba", 0.6578, 0.6141, 0.9362], ["Sc", 0.5113, 0.0937, 0.6465], ["O", 0.4576, 0.1231, 0.9743], ["Ba", 0.973, 0.343, 0.6011], ["O", 0.5937, 0.067, 0.8392], ["O", 0.158, 0.8723, 0.5733], ["O", 0.4979, 0.4337, 0.965], ["Sc", 0.6183, 0.1447, 0.5903], ["Ba", 0.3125, 0.7685, 0.7181], ["Ba", 0.9881, 0.4907, 0.8877], ["O", 0.3786, 0.8883, 0.6571], ["O", 0.8963, 0.0138, 0.6828], ["Ba", 0.6784, 0.8779, 0.5924], ["O", 0.348, 0.1254, 0.788], ["O", 0.1928, 0.3642, 0.9658], ["O", 0.9197, 0.9281, 0.5719], ["Sc", 0.5325, 0.3673, 0.5973], ["O", 0.5326, 0.5297, 0.5725], ["O", 0.8332, 0.1883, 0.9654], ["Ba", 0.2618, 0.196, 0.9432], ["O", 0.1494, 0.8604, 0.6991], ["O", 0.3386, 0.3606, 0.8075], ["O", 0.3913, 0.4009, 0.6189], ["Sc", 0.5014, 0.1868, 0.7], ["O", 0.3334, 0.0597, 0.8416], ["Ba", 0.1384, 0.9006, 0.8761], ["O", 0.3553, 0.6654, 0.5703], ["O", 0.9988, 0.5013, 0.9647], ["O", 0.8875, 0.3342, 0.8484], ["Sc", 0.3592, 0.5102, 0.5894], ["Ba", 0.2333, 0.5894, 0.6571], ["Sc", 0.8988, 0.8732, 0.6606], ["O", 0.5008, 0.1917, 0.6158], ["O", 0.8505, 0.7058, 0.6821], ["Ba", 0.7879, 0.4665, 0.6628], ["O", 0.6467, 0.8181, 0.9616], ["Ba", 0.7419, 0.4047, 0.7488], ["O", 0.1725, 0.814, 0.9651], ["Sc", 0.6407, 0.0203, 0.7457], ["O", 0.3273, 0.0806, 0.9075], ["O", 0.5809, 0.8233, 0.7392], ["Sc", 0.554, 0.5995, 0.6368], ["Sc", 0.999, 0.6591, 0.9436], ["O", 0.0206, 0.0393, 0.9623], ["O", 0.6142, 0.3362, 0.8231], ["O", 0.4308, 0.659, 0.6183], ["Ba", 0.1584, 0.107, 0.8193], ["O", 0.9261, 0.9254, 0.8597], ["O", 0.7327, 0.805, 0.637], ["Ba", 0.7861, 0.0828, 0.8633], ["O", 0.8326, 0.1762, 0.7424], ["O", 0.6472, 0.1802, 0.6751], ["Ba", 0.8182, 0.009, 0.9321], ["O", 0.9179, 0.6323, 0.8412], ["Sc", 0.3919, 0.0473, 0.7566], ["Ba", 0.3657, 0.9041, 0.9314], ["O", 0.7943, 0.1434, 0.5736], ["O", 0.1731, 0.3437, 0.5755], ["O", 0.6772, 0.3397, 0.5742], ["O", 0.9921, 0.5365, 0.7056], ["O", 0.5027, 0.0376, 0.7239], ["O", 0.9456, 0.869, 0.8027], ["Ba", 0.2245, 0.2488, 0.6557], ["O", 0.1263, 0.7289, 0.9124], ["O", 0.9081, 0.458, 0.7909], ["O", 0.0492, 0.3548, 0.6473]]}, "structure_after_r2scan": {"lattice_angstrom": [[9.567, 5.524, 0.0], [-9.567, 5.524, 0.0], [0.0, 0.0, 52.269]], "sites_fractional": [["Ga", 0.0039, 0.5081, 0.5404], ["Ga", 0.1679, 0.8387, 0.5396], ["Ga", 0.9863, 0.9878, 0.5392], ["Ga", 0.164, 0.33, 0.5394], ["Ga", 0.3316, 0.6625, 0.5365], ["Ga", 0.3386, 0.1718, 0.5381], ["Ga", 0.4996, 0.4971, 0.5376], ["Ga", 0.6658, 0.8358, 0.5283], ["Ga", 0.4958, 0.9977, 0.5363], ["Ga", 0.6652, 0.3327, 0.5387], ["Ga", 0.8349, 0.6675, 0.53], ["Ga", 0.827, 0.166, 0.5387], ["N", 0.1681, 0.6713, 0.5254], ["N", 0.3321, 0.0021, 0.5247], ["N", 0.1595, 0.1594, 0.5269], ["N", 0.3319, 0.494, 0.5246], ["N", 0.497, 0.8312, 0.5232], ["N", 0.5046, 0.3372, 0.5241], ["N", 0.6657, 0.6668, 0.5239], ["N", 0.8324, 0.0038, 0.5238], ["N", 0.6637, 0.1669, 0.5246], ["N", 0.8328, 0.4988, 0.5251], ["N", 0.0006, 0.8335, 0.5238], ["N", 0.9976, 0.335, 0.5268], ["Ga", 0.166, 0.6675, 0.4882], ["Ga", 0.3326, 0.0005, 0.4878], ["Ga", 0.1662, 0.1663, 0.4888], ["Ga", 0.3323, 0.4982, 0.4877], ["Ga", 0.4967, 0.8332, 0.486], ["Ga", 0.5006, 0.333, 0.4875], ["Ga", 0.6648, 0.6642, 0.4856], ["Ga", 0.8367, 0.0041, 0.4865], ["Ga", 0.6665, 0.1669, 0.4877], ["Ga", 0.8334, 0.4967, 0.4872], ["Ga", 0.0032, 0.836, 0.4867], ["Ga", 0.0004, 0.3341, 0.4888], ["N", 0.0, 0.5, 0.4749], ["N", 0.1667, 0.8333, 0.4749], ["N", 0.0, 0.0, 0.4749], ["N", 0.1667, 0.3333, 0.4749], ["N", 0.3333, 0.6667, 0.4749], ["N", 0.3333, 0.1667, 0.4749], ["N", 0.5, 0.5, 0.4749], ["N", 0.6667, 0.8333, 0.4749], ["N", 0.5, 0.0, 0.4749], ["N", 0.6667, 0.3333, 0.4749], ["N", 0.8333, 0.6667, 0.4749], ["N", 0.8333, 0.1667, 0.4749], ["Ga", 0.0, 0.5, 0.4374], ["Ga", 0.1667, 0.8333, 0.4374], ["Ga", 0.0, 0.0, 0.4374], ["Ga", 0.1667, 0.3333, 0.4374], ["Ga", 0.3333, 0.6667, 0.4374], ["Ga", 0.3333, 0.1667, 0.4374], ["Ga", 0.5, 0.5, 0.4374], ["Ga", 0.6667, 0.8333, 0.4374], ["Ga", 0.5, 0.0, 0.4374], ["Ga", 0.6667, 0.3333, 0.4374], ["Ga", 0.8333, 0.6667, 0.4374], ["Ga", 0.8333, 0.1667, 0.4374], ["N", 0.1667, 0.6667, 0.4252], ["N", 0.3333, 1.0, 0.4252], ["N", 0.1667, 0.1667, 0.4252], ["N", 0.3333, 0.5, 0.4252], ["N", 0.5, 0.8333, 0.4252], ["N", 0.5, 0.3333, 0.4252], ["N", 0.6667, 0.6667, 0.4252], ["N", 0.8333, 1.0, 0.4252], ["N", 0.6667, 0.1667, 0.4252], ["N", 0.8333, 0.5, 0.4252], ["N", 0.0, 0.8333, 0.4252], ["N", 1.0, 0.3333, 0.4252], ["Ga", 0.1667, 0.6667, 0.3877], ["Ga", 0.3333, 1.0, 0.3877], ["Ga", 0.1667, 0.1667, 0.3877], ["Ga", 0.3333, 0.5, 0.3877], ["Ga", 0.5, 0.8333, 0.3877], ["Ga", 0.5, 0.3333, 0.3877], ["Ga", 0.6667, 0.6667, 0.3877], ["Ga", 0.8333, 1.0, 0.3877], ["Ga", 0.6667, 0.1667, 0.3877], ["Ga", 0.8333, 0.5, 0.3877], ["Ga", 0.0, 0.8333, 0.3877], ["Ga", 1.0, 0.3333, 0.3877], ["N", 0.0, 0.5, 0.3755], ["N", 0.1667, 0.8333, 0.3755], ["N", 0.0, 0.0, 0.3755], ["N", 0.1667, 0.3333, 0.3755], ["N", 0.3333, 0.6667, 0.3755], ["N", 0.3333, 0.1667, 0.3755], ["N", 0.5, 0.5, 0.3755], ["N", 0.6667, 0.8333, 0.3755], ["N", 0.5, 0.0, 0.3755], ["N", 0.6667, 0.3333, 0.3755], ["N", 0.8333, 0.6667, 0.3755], ["N", 0.8333, 0.1667, 0.3755], ["Ga", 0.0, 0.5, 0.338], ["Ga", 0.1667, 0.8333, 0.338], ["Ga", 0.0, 0.0, 0.338], ["Ga", 0.1667, 0.3333, 0.338], ["Ga", 0.3333, 0.6667, 0.338], ["Ga", 0.3333, 0.1667, 0.338], ["Ga", 0.5, 0.5, 0.338], ["Ga", 0.6667, 0.8333, 0.338], ["Ga", 0.5, 0.0, 0.338], ["Ga", 0.6667, 0.3333, 0.338], ["Ga", 0.8333, 0.6667, 0.338], ["Ga", 0.8333, 0.1667, 0.338], ["N", 0.1667, 0.6667, 0.3258], ["N", 0.3333, 1.0, 0.3258], ["N", 0.1667, 0.1667, 0.3258], ["N", 0.3333, 0.5, 0.3258], ["N", 0.5, 0.8333, 0.3258], ["N", 0.5, 0.3333, 0.3258], ["N", 0.6667, 0.6667, 0.3258], ["N", 0.8333, 1.0, 0.3258], ["N", 0.6667, 0.1667, 0.3258], ["N", 0.8333, 0.5, 0.3258], ["N", 0.0, 0.8333, 0.3258], ["N", 1.0, 0.3333, 0.3258], ["H", 0.3333, 1.0, 0.3063], ["H", 0.1667, 0.1667, 0.3063], ["H", 0.3333, 0.5, 0.3063], ["H", 0.5, 0.8333, 0.3063], ["H", 0.6667, 0.6667, 0.3063], ["H", 0.6667, 0.1667, 0.3063], ["H", 0.8333, 0.5, 0.3063], ["H", 0.0, 0.8333, 0.3063], ["H", 1.0, 0.3333, 0.3063], ["Ga", 0.0006, 0.4995, 0.9998], ["Ga", 0.1623, 0.8303, 0.9986], ["Ga", 0.003, 0.0025, 0.9958], ["Ga", 0.1744, 0.3358, 0.9991], ["Ga", 0.3348, 0.6689, 0.0056], ["Ga", 0.3509, 0.1603, 0.002], ["Ga", 0.5016, 0.4931, 0.9976], ["Ga", 0.6647, 0.8321, 0.9959], ["Ga", 0.4929, 0.0141, 0.9999], ["Ga", 0.6668, 0.3337, 0.0063], ["Ga", 0.8353, 0.6737, 0.9986], ["Ga", 0.8338, 0.1645, 0.9999], ["N", 0.1651, 0.6639, 0.0126], ["N", 0.3234, 0.9875, 0.0149], ["N", 0.1788, 0.1687, 0.0102], ["N", 0.3402, 0.5035, 0.012], ["N", 0.5007, 0.843, 0.0101], ["N", 0.502, 0.3332, 0.0145], ["N", 0.6636, 0.6653, 0.0108], ["N", 0.833, 0.9972, 0.0108], ["N", 0.6684, 0.1666, 0.0131], ["N", 0.835, 0.5029, 0.0119], ["N", 0.0007, 0.8374, 0.0117], ["N", 0.0033, 0.3328, 0.0119], ["Ga", 0.1653, 0.6672, 0.0501], ["Ga", 0.3314, 0.9977, 0.0509], ["Ga", 0.1673, 0.1656, 0.0484], ["Ga", 0.3343, 0.4986, 0.0498], ["Ga", 0.5028, 0.8367, 0.0492], ["Ga", 0.4988, 0.3338, 0.0511], ["Ga", 0.6663, 0.6667, 0.0483], ["Ga", 0.8338, 0.9987, 0.0483], ["Ga", 0.6673, 0.1653, 0.0505], ["Ga", 0.8351, 0.5027, 0.0499], ["Ga", 0.0005, 0.8352, 0.0487], ["Ga", 0.0006, 0.3332, 0.0492], ["N", 0.0, 0.5, 0.0619], ["N", 0.1667, 0.8333, 0.0619], ["N", 0.0, 0.0, 0.0619], ["N", 0.1667, 0.3333, 0.0619], ["N", 0.3333, 0.6667, 0.0619], ["N", 0.3333, 0.1667, 0.0619], ["N", 0.5, 0.5, 0.0619], ["N", 0.6667, 0.8333, 0.0619], ["N", 0.5, 0.0, 0.0619], ["N", 0.6667, 0.3333, 0.0619], ["N", 0.8333, 0.6667, 0.0619], ["N", 0.8333, 0.1667, 0.0619], ["Ga", 0.0, 0.5, 0.0994], ["Ga", 0.1667, 0.8333, 0.0994], ["Ga", 0.0, 0.0, 0.0994], ["Ga", 0.1667, 0.3333, 0.0994], ["Ga", 0.3333, 0.6667, 0.0994], ["Ga", 0.3333, 0.1667, 0.0994], ["Ga", 0.5, 0.5, 0.0994], ["Ga", 0.6667, 0.8333, 0.0994], ["Ga", 0.5, 0.0, 0.0994], ["Ga", 0.6667, 0.3333, 0.0994], ["Ga", 0.8333, 0.6667, 0.0994], ["Ga", 0.8333, 0.1667, 0.0994], ["N", 0.1667, 0.6667, 0.1116], ["N", 0.3333, 1.0, 0.1116], ["N", 0.1667, 0.1667, 0.1116], ["N", 0.3333, 0.5, 0.1116], ["N", 0.5, 0.8333, 0.1116], ["N", 0.5, 0.3333, 0.1116], ["N", 0.6667, 0.6667, 0.1116], ["N", 0.8333, 1.0, 0.1116], ["N", 0.6667, 0.1667, 0.1116], ["N", 0.8333, 0.5, 0.1116], ["N", 0.0, 0.8333, 0.1116], ["N", 1.0, 0.3333, 0.1116], ["Ga", 0.1667, 0.6667, 0.1491], ["Ga", 0.3333, 1.0, 0.1491], ["Ga", 0.1667, 0.1667, 0.1491], ["Ga", 0.3333, 0.5, 0.1491], ["Ga", 0.5, 0.8333, 0.1491], ["Ga", 0.5, 0.3333, 0.1491], ["Ga", 0.6667, 0.6667, 0.1491], ["Ga", 0.8333, 1.0, 0.1491], ["Ga", 0.6667, 0.1667, 0.1491], ["Ga", 0.8333, 0.5, 0.1491], ["Ga", 0.0, 0.8333, 0.1491], ["Ga", 1.0, 0.3333, 0.1491], ["N", 0.0, 0.5, 0.1613], ["N", 0.1667, 0.8333, 0.1613], ["N", 0.0, 0.0, 0.1613], ["N", 0.1667, 0.3333, 0.1613], ["N", 0.3333, 0.6667, 0.1613], ["N", 0.3333, 0.1667, 0.1613], ["N", 0.5, 0.5, 0.1613], ["N", 0.6667, 0.8333, 0.1613], ["N", 0.5, 0.0, 0.1613], ["N", 0.6667, 0.3333, 0.1613], ["N", 0.8333, 0.6667, 0.1613], ["N", 0.8333, 0.1667, 0.1613], ["Ga", 0.0, 0.5, 0.1988], ["Ga", 0.1667, 0.8333, 0.1988], ["Ga", 0.0, 0.0, 0.1988], ["Ga", 0.1667, 0.3333, 0.1988], ["Ga", 0.3333, 0.6667, 0.1988], ["Ga", 0.3333, 0.1667, 0.1988], ["Ga", 0.5, 0.5, 0.1988], ["Ga", 0.6667, 0.8333, 0.1988], ["Ga", 0.5, 0.0, 0.1988], ["Ga", 0.6667, 0.3333, 0.1988], ["Ga", 0.8333, 0.6667, 0.1988], ["Ga", 0.8333, 0.1667, 0.1988], ["N", 0.1667, 0.6667, 0.211], ["N", 0.3333, 1.0, 0.211], ["N", 0.1667, 0.1667, 0.211], ["N", 0.3333, 0.5, 0.211], ["N", 0.5, 0.8333, 0.211], ["N", 0.5, 0.3333, 0.211], ["N", 0.6667, 0.6667, 0.211], ["N", 0.8333, 1.0, 0.211], ["N", 0.6667, 0.1667, 0.211], ["N", 0.8333, 0.5, 0.211], ["N", 0.0, 0.8333, 0.211], ["N", 1.0, 0.3333, 0.211], ["H", 0.3333, 1.0, 0.2305], ["H", 0.1667, 0.1667, 0.2305], ["H", 0.3333, 0.5, 0.2305], ["H", 0.5, 0.8333, 0.2305], ["H", 0.6667, 0.6667, 0.2305], ["H", 0.6667, 0.1667, 0.2305], ["H", 0.8333, 0.5, 0.2305], ["H", 0.0, 0.8333, 0.2305], ["H", 1.0, 0.3333, 0.2305], ["O", 0.36, 0.1639, 0.7352], ["Sc", 0.4574, 0.0901, 0.8132], ["Ba", 0.3077, 0.7978, 0.602], ["O", 0.816, 0.5136, 0.9211], ["Sc", 0.1956, 0.8782, 0.6624], ["O", 0.6063, 0.3612, 0.7047], ["Sc", 0.8214, 0.7361, 0.8333], ["O", 0.4937, 0.974, 0.5707], ["O", 0.6338, 0.0362, 0.6222], ["O", 0.522, 0.4347, 0.7683], ["O", 0.1145, 0.1671, 0.7633], ["Ba", 0.6148, 0.8799, 0.6722], ["O", 0.5382, 0.057, 0.777], ["O", 0.6213, 0.0575, 0.9075], ["Ba", 0.0443, 0.7, 0.7872], ["Sc", 0.3143, 0.2424, 0.7686], ["O", 0.0038, 0.5366, 0.5744], ["Sc", 0.5081, 0.4356, 0.8066], ["Sc", 0.0116, 0.3417, 0.9507], ["Ba", 0.9249, 0.6796, 0.601], ["Sc", 0.7987, 0.4015, 0.8245], ["O", 0.8847, 0.6463, 0.7467], ["Ba", 0.4544, 0.4622, 0.7142], ["O", 0.6324, 0.6298, 0.8172], ["O", 0.3718, 0.2119, 0.5716], ["O", 0.6714, 0.5022, 0.624], ["Ba", 0.1593, 0.0773, 0.5958], ["O", 0.3604, 0.1016, 0.6707], ["O", 0.0909, 0.7002, 0.6391], ["Ba", 0.6748, 0.2595, 0.9367], ["O", 0.4685, 0.5827, 0.6721], ["Ba", 0.9206, 0.2453, 0.6909], ["Ba", 0.7183, 0.7245, 0.7677], ["Ba", 0.035, 0.3389, 0.7616], ["O", 0.1904, 0.3027, 0.704], ["O", 0.8507, 0.6835, 0.9642], ["Ba", 0.0907, 0.0511, 0.7194], ["O", 0.2418, 0.8008, 0.7559], ["Sc", 0.978, 0.6721, 0.712], ["O", 0.0822, 0.9602, 0.6455], ["Ba", 0.5103, 0.1814, 0.8713], ["O", 0.9656, 0.2936, 0.916], ["Ba", 0.6515, 0.6134, 0.9359], ["Sc", 0.509, 0.0782, 0.6464], ["O", 0.4606, 0.1246, 0.974], ["Ba", 0.9739, 0.3337, 0.601], ["O", 0.5415, 0.0281, 0.8389], ["O", 0.1559, 0.8633, 0.5735], ["O", 0.4948, 0.4328, 0.965], ["Sc", 0.619, 0.1366, 0.5905], ["Ba", 0.3229, 0.7395, 0.7194], ["Ba", 0.9651, 0.4874, 0.8853], ["O", 0.376, 0.8726, 0.6549], ["O", 0.8837, 0.9901, 0.684], ["Ba", 0.6809, 0.8693, 0.5947], ["O", 0.3018, 0.0741, 0.7864], ["O", 0.1848, 0.3606, 0.9646], ["O", 0.9216, 0.9277, 0.5717], ["Sc", 0.5294, 0.356, 0.5977], ["O", 0.529, 0.5188, 0.5725], ["O", 0.8261, 0.1869, 0.9653], ["Ba", 0.2619, 0.1902, 0.9444], ["O", 0.1592, 0.8377, 0.7], ["O", 0.306, 0.332, 0.8036], ["O", 0.3851, 0.3865, 0.6187], ["Sc", 0.4883, 0.1567, 0.7009], ["O", 0.3009, 0.0559, 0.8413], ["Ba", 0.1228, 0.9081, 0.8765], ["O", 0.3568, 0.6583, 0.5702], ["O", 0.9962, 0.5032, 0.9645], ["O", 0.8163, 0.3002, 0.8534], ["Sc", 0.3577, 0.5016, 0.5899], ["Ba", 0.2146, 0.5724, 0.6596], ["Sc", 0.8928, 0.8519, 0.6623], ["O", 0.4992, 0.1802, 0.6158], ["O", 0.8648, 0.6911, 0.6841], ["Ba", 0.7697, 0.4477, 0.6648], ["O", 0.6401, 0.8171, 0.9616], ["Ba", 0.7143, 0.3684, 0.7519], ["O", 0.1686, 0.8148, 0.9644], ["Sc", 0.6342, 0.0094, 0.748], ["O", 0.3235, 0.0842, 0.9077], ["O", 0.5868, 0.8165, 0.7401], ["Sc", 0.544, 0.5814, 0.6377], ["Sc", 0.992, 0.658, 0.943], ["O", 0.0145, 0.0354, 0.9618], ["O", 0.5839, 0.3081, 0.8186], ["O", 0.4324, 0.6498, 0.6185], ["Ba", 0.1119, 0.0825, 0.8162], ["O", 0.8943, 0.8965, 0.8584], ["O", 0.726, 0.7846, 0.639], ["Ba", 0.7395, 0.0467, 0.8617], ["O", 0.8137, 0.1799, 0.7408], ["O", 0.6391, 0.1566, 0.676], ["Ba", 0.8114, 0.0079, 0.9316], ["O", 0.8885, 0.5972, 0.8396], ["Sc", 0.3647, 0.0049, 0.7559], ["Ba", 0.3585, 0.8982, 0.9293], ["O", 0.7943, 0.138, 0.5732], ["O", 0.173, 0.3384, 0.5748], ["O", 0.6726, 0.33, 0.5739], ["O", 0.0112, 0.517, 0.7044], ["O", 0.4892, 0.0064, 0.7246], ["O", 0.9223, 0.8311, 0.8023], ["Ba", 0.2233, 0.2381, 0.6575], ["O", 0.1134, 0.7275, 0.9113], ["O", 0.8977, 0.4234, 0.7917], ["O", 0.0509, 0.3351, 0.6466]]}, "definitions": "The barrier for holes is the channel's valence edge less the insulator's, and that for electrons is the insulator's conduction edge less the channel's. By our own rule, the glass's valence edge passes over one filled level for every 20 anions, which in oxides usually puts it 0.2 to 0.7 eV under the highest, and with nitrogen can put it further. Its conduction edge passes over up to as many empty levels that are spread over fewer than ten atoms.", "run_times": ["r²SCAN and HSE06 on the channel's crystal (4 atoms): 11 s on 16 vCPUs (Intel Xeon).", "melt, quench and vibrations of the glass with PET-MAD, 6 runs (99 atoms): 2,919 to 3,101 s each on 4 vCPUs (AMD EPYC).", "r²SCAN relaxation of the glass in the DFT code, 6 runs (99 atoms): 276 to 1,023 s each on 16 vCPUs (AMD EPYC, Intel Xeon).", "levels of the glass in the DFT code, once with HSE06 and twice with dielectric-dependent PBE0, 6 runs (99 atoms): 337 to 772 s each on 16 vCPUs (AMD EPYC, Intel Xeon).", "melt and quench of the insulator on the channel with PET-MAD, 10 runs (276 atoms): 1,122 to 2,822 s each on 16 vCPUs (AMD EPYC).", "r²SCAN relaxation of the stack in the DFT code, 10 runs (366 atoms): 577 to 1,699 s each on 16 vCPUs (AMD EPYC, Intel Xeon)."]}